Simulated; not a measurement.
{"material": "amorphous SiO₂/largely crystalline HfO₂ with an oxide layer of 50% Ga and 50% Nb", "family": "dipole layers between amorphous silica and largely crystalline hafnia", "design": {"dopant": "Ga", "codopant": "Nb", "share": 50}, "added_cations_1e14_per_cm2": {"Ga": 3.63, "Nb": 3.63}, "method": "Learned potentials made this structure. NEP89 quenched the two films, and PET-MAD relaxed them, and then, with every mass set to 25 u, melted the middle of the stack at 5000 K, held it at 3200 K for 4.5 ps, cooled it to 1400 K in 9 ps and then to 100 K, and relaxed it. r²SCAN at 500 eV (PAW, Γ point, dipole correction) then relaxed it for up to 12 steps, towards 0.12 eV/Å. Atoms tagged 0 stayed where the potentials put them, and those tagged 2 moved as one body. The undoped stacks' and crystalline oxides' values were calculated beforehand in the DFT code, with the same PAW files. A threshold shift is the vacuum step of a blank, which is the same stack with a layer of HfO₂, less this stack's.", "check_against_measurements": "This method missed its check: for six elements, differences between mean shifts were 0.32 V off, where 0.25 was allowed and predicting no change gives 0.44. That supports a large change's direction, and not its size. The other quantities are unchecked. No measured shift was compared for Ga. No measured shift was compared for Nb.", "limits": "There is no silicon channel, gate metal or fixed charge, and the layer was put at the interface by hand. The potentials have no explicit long-range electrostatics. PET-MAD's energies favour large dipoles more than r²SCAN's do, so it probably exaggerates differences between layers. The slab's free faces can set its gap. The melt's height is fixed by an assumed volume for each oxide, which the added thickness mostly repeats.", "note": "This is one small glass. Its step scatters from glass to glass by 0.6 to 1.2 V, depending on the layer, so only the mean of many is a prediction. A state's shares are as the DFT code divides it among the atoms, and another division would give other shares.", "zero_of_the_shifts": "The blank only adds HfO₂ to HfO₂, which should shift nothing, yet its vacuum step lies 0.26 ± 0.05 V from that of the stack with no layer, for an unknown cause. So the zero of these shifts is unsure by about that much, and those from the blank were mostly more negative than the measured ones. This layer's mean shift is negative from the blank and positive from the stack with no layer, so the calculation doesn't show which way it moves a threshold.", "threshold_shift_of_all_cells_V": {"mean": -0.053, "standard_error": 0.07, "cells": 127, "mean_from_the_stack_with_no_layer": 0.209}, "r2SCAN": {"vacuum_step_hafnia_less_silica_eV": -1.332, "slab_gap_eV": 3.762, "highest_filled_state_shares": {"O": 0.95, "Si": 0.0, "Hf": 0.05, "Nb": 0.0, "Ga": 0.01}, "lowest_empty_state_shares": {"O": 0.3, "Si": 0.01, "Hf": 0.02, "Nb": 0.64, "Ga": 0.03}, "threshold_shift_V": -0.033, "largest_force_left_eV_per_angstrom": 0.56, "dopants": {"Ga": {"effective_coordination_number": 4.29, "oxygen_bond_angstrom": 1.868, "share_of_its_oxygens_on_Si": 0.12, "share_of_its_oxygens_on_Hf": 0.75}, "Nb": {"effective_coordination_number": 4.19, "oxygen_bond_angstrom": 1.884, "share_of_its_oxygens_on_Si": 0.37, "share_of_its_oxygens_on_Hf": 0.47}}, "Si_O_Si_bridges": 43, "oxygens_on_one_Si": 10, "O_O_bonds": 0}, "structure_from_the_learned_potentials": {"cell_angstrom": [10.5, 10.5, 29.0], "elements": "O O O O O Si Si O Si Si Si Si O O O O O O Si O O O Si O Si Si O Si Si O O O O O O Si O O O O Si O O O O Si Si Si O O O Si Si Si O O O O O O O Si O O O Si O O Si Si O O Hf O O O Hf Hf O O O O Hf O O Hf O O Hf O Hf O O O Hf O O O O O Hf Hf O O O O O O O Hf O O O O O O O Hf Hf Hf Hf O O O O O Hf O O Hf Hf O O Hf Hf O O Hf Hf O Hf Hf O O O O O O Nb Ga O O O O O O Ga Nb O O Nb Nb O O Ga Ga O O", "tags": "000111011101001011000011101100111010001100010100101011000010011110001111122112112121112111222211122221122222211211121122211122222212112112111221111111111111111111111111", "positions_angstrom": [[0.65, 7.372, 8.564], [7.923, 1.244, 8.793], [8.606, 9.774, 5.78], [8.739, 4.462, 12.754], [2.976, 0.405, 10.772], [7.581, 7.056, 9.926], [7.054, 9.508, 6.222], [6.564, 8.152, 10.578], [8.049, 2.866, 9.176], [7.366, 4.238, 13.599], [3.577, 5.791, 7.155], [4.111, 1.587, 10.638], [9.646, 9.429, 8.087], [1.666, 3.479, 5.228], [9.061, 7.704, 10.09], [0.365, 2.667, 7.326], [0.81, 5.962, 13.206], [2.28, 5.212, 10.995], [6.63, 6.561, 6.958], [2.725, 1.775, 6.849], [2.504, 6.864, 6.556], [7.392, 6.573, 8.402], [6.253, 4.551, 10.912], [0.398, 0.938, 11.22], [7.729, 6.841, 14.876], [6.426, 0.661, 8.53], [5.4, 0.842, 9.849], [0.33, 6.178, 14.758], [10.016, 9.482, 6.519], [9.395, 3.806, 5.455], [9.217, 3.274, 10.235], [7.374, 5.722, 10.814], [6.672, 3.342, 9.913], [0.58, 0.2, 6.336], [8.539, 10.104, 11.604], [1.262, 1.297, 7.339], [8.175, 3.65, 7.768], [7.003, 2.709, 5.529], [6.226, 4.015, 12.458], [6.888, 5.503, 14.476], [0.353, 3.848, 6.179], [1.536, 0.612, 8.768], [5.041, 6.431, 7.246], [4.286, 2.08, 12.192], [3.737, 4.37, 6.409], [1.667, 4.814, 12.436], [5.783, 1.675, 5.838], [3.136, 2.977, 5.844], [0.833, 7.682, 15.157], [4.432, 2.27, 5.111], [7.64, 7.852, 13.596], [7.929, 3.869, 6.181], [3.363, 4.629, 9.948], [1.461, 0.148, 10.299], [6.676, 9.743, 7.795], [6.801, 7.912, 6.053], [5.627, 1.62, 7.472], [6.175, 0.134, 5.396], [1.62, 9.012, 18.062], [0.434, 5.36, 6.796], [0.163, 8.031, 6.103], [10.246, 8.464, 9.287], [0.791, 9.166, 10.305], [0.983, 5.054, 15.702], [3.878, 9.193, 16.518], [0.928, 6.899, 7.009], [2.892, 5.455, 8.586], [7.207, 5.324, 6.071], [9.545, 3.377, 11.84], [9.688, 0.548, 12.231], [3.514, 2.967, 9.864], [8.683, 1.238, 18.079], [10.312, 2.532, 18.589], [1.589, 0.126, 21.876], [10.333, 8.232, 23.886], [10.055, 1.843, 16.001], [7.068, 7.852, 18.172], [3.336, 1.543, 22.36], [9.24, 6.274, 15.024], [10.294, 1.316, 20.189], [6.838, 0.173, 23.831], [4.168, 0.969, 17.755], [10.334, 6.791, 22.363], [6.858, 6.068, 20.131], [3.471, 5.135, 18.084], [8.736, 5.275, 19.781], [5.085, 7.906, 22.073], [3.53, 9.199, 19.588], [1.74, 10.311, 19.834], [3.529, 3.401, 15.811], [5.086, 9.379, 23.461], [8.596, 5.378, 21.877], [3.335, 0.174, 23.833], [8.582, 7.904, 22.075], [3.403, 2.765, 18.623], [5.822, 9.996, 12.841], [7.402, 0.147, 15.35], [6.832, 8.232, 23.889], [5.085, 2.657, 22.069], [6.837, 5.422, 23.832], [5.086, 4.129, 23.46], [1.675, 5.117, 19.707], [6.499, 1.917, 16.955], [10.338, 5.423, 23.836], [3.336, 5.424, 23.834], [3.336, 8.234, 23.887], [8.597, 0.126, 21.877], [1.588, 5.376, 21.877], [10.338, 0.172, 23.834], [10.386, 7.854, 18.626], [3.228, 8.292, 13.482], [8.586, 2.655, 22.074], [3.246, 6.59, 20.194], [10.441, 9.287, 20.06], [1.845, 1.881, 13.878], [1.585, 7.904, 22.076], [7.585, 3.0, 14.67], [3.247, 7.484, 18.136], [3.334, 6.794, 22.362], [6.833, 6.793, 22.363], [1.586, 9.379, 23.462], [5.207, 7.034, 18.454], [1.554, 3.58, 18.208], [3.383, 1.262, 20.197], [5.09, 0.13, 21.876], [10.338, 2.982, 23.884], [8.586, 9.378, 23.462], [6.834, 2.983, 23.886], [1.588, 2.654, 22.072], [1.588, 4.128, 23.461], [8.606, 10.37, 19.692], [3.338, 2.982, 23.886], [8.382, 3.675, 18.568], [4.906, 5.343, 19.714], [6.835, 1.545, 22.361], [10.358, 6.578, 20.26], [6.933, 9.114, 20.086], [8.589, 4.128, 23.461], [5.236, 10.264, 19.71], [6.821, 1.27, 20.076], [5.452, 0.197, 16.242], [10.337, 1.541, 22.36], [5.087, 5.379, 21.875], [3.267, 3.942, 20.27], [4.463, 1.14, 14.85], [5.403, 3.506, 18.929], [8.762, 6.573, 18.268], [1.783, 10.244, 15.528], [3.508, 2.548, 13.948], [6.946, 2.518, 18.671], [3.223, 6.81, 16.112], [10.405, 4.032, 19.982], [9.033, 1.999, 12.527], [4.841, 5.141, 10.417], [1.389, 6.529, 18.225], [6.075, 9.693, 17.909], [2.571, 0.004, 17.136], [2.592, 8.379, 15.061], [1.561, 1.129, 18.271], [2.914, 4.325, 13.343], [8.13, 1.686, 15.918], [7.084, 9.031, 12.219], [0.603, 3.644, 12.057], [8.797, 9.071, 18.142], [2.716, 4.966, 16.282], [0.597, 0.906, 14.779], [7.127, 7.531, 16.2], [10.143, 10.418, 13.634]]}, "structure_after_r2SCAN": {"cell_angstrom": [10.5, 10.5, 29.0], "elements": "O O O O O Si Si O Si Si Si Si O O O O O O Si O O O Si O Si Si O Si Si O O O O O O Si O O O O Si O O O O Si Si Si O O O Si Si Si O O O O O O O Si O O O Si O O Si Si O O Hf O O O Hf Hf O O O O Hf O O Hf O O Hf O Hf O O O Hf O O O O O Hf Hf O O O O O O O Hf O O O O O O O Hf Hf Hf Hf O O O O O Hf O O Hf Hf O O Hf Hf O O Hf Hf O Hf Hf O O O O O O Nb Ga O O O O O O Ga Nb O O Nb Nb O O Ga Ga O O", "tags": "000111011101001011000011101100111010001100010100101011000010011110001111122112112121112111222211122221122222211211121122211122222212112112111221111111111111111111111111", "positions_angstrom": [[0.65, 7.372, 8.564], [7.923, 1.244, 8.793], [8.606, 9.774, 5.78], [8.828, 4.534, 12.566], [2.957, 0.422, 10.787], [7.564, 7.052, 9.933], [7.054, 9.508, 6.222], [6.555, 8.149, 10.646], [8.112, 2.855, 9.173], [7.534, 4.296, 13.519], [3.577, 5.791, 7.155], [4.114, 1.558, 10.505], [9.646, 9.429, 8.087], [1.666, 3.479, 5.228], [9.034, 7.728, 10.091], [0.365, 2.667, 7.326], [0.992, 5.987, 13.044], [2.296, 5.044, 10.929], [6.63, 6.561, 6.958], [2.725, 1.775, 6.849], [2.504, 6.864, 6.556], [7.392, 6.573, 8.402], [6.274, 4.492, 10.929], [0.334, 0.972, 11.088], [8.008, 6.854, 14.639], [6.426, 0.661, 8.53], [5.385, 0.74, 9.805], [0.537, 6.164, 14.6], [10.016, 9.482, 6.519], [9.395, 3.806, 5.455], [9.335, 3.254, 10.178], [7.329, 5.715, 10.796], [6.757, 3.282, 9.968], [0.58, 0.2, 6.336], [8.472, 10.167, 11.666], [1.262, 1.297, 7.339], [8.175, 3.65, 7.768], [7.003, 2.709, 5.529], [6.292, 3.989, 12.494], [7.028, 5.606, 14.32], [0.353, 3.848, 6.179], [1.536, 0.612, 8.768], [5.041, 6.431, 7.246], [4.519, 2.123, 11.957], [3.737, 4.37, 6.409], [1.809, 4.728, 12.424], [5.783, 1.675, 5.838], [3.136, 2.977, 5.844], [1.045, 7.646, 15.072], [4.432, 2.27, 5.111], [8.103, 7.703, 13.22], [7.929, 3.869, 6.181], [3.384, 4.543, 9.874], [1.451, 0.143, 10.282], [6.676, 9.743, 7.795], [6.801, 7.912, 6.053], [5.627, 1.62, 7.472], [6.175, 0.134, 5.396], [2.124, 8.988, 17.534], [0.434, 5.36, 6.796], [0.163, 8.031, 6.103], [10.24, 8.461, 9.285], [0.78, 9.162, 10.316], [1.182, 4.977, 15.457], [4.319, 9.04, 15.944], [0.928, 6.899, 7.009], [2.892, 5.455, 8.586], [7.207, 5.324, 6.071], [9.659, 3.378, 11.784], [9.713, 0.579, 12.186], [3.512, 2.892, 9.692], [9.191, 1.167, 17.574], [10.831, 2.485, 18.005], [2.105, 0.063, 21.318], [10.85, 8.169, 23.328], [10.542, 1.947, 15.669], [7.526, 7.828, 17.84], [3.852, 1.48, 21.801], [9.451, 6.186, 14.852], [10.856, 1.254, 19.62], [7.354, 0.11, 23.273], [4.68, 0.826, 17.274], [10.85, 6.728, 21.804], [7.371, 6.078, 19.579], [3.962, 5.157, 17.574], [9.247, 5.227, 19.215], [5.601, 7.843, 21.514], [4.014, 9.125, 19.069], [2.207, 10.294, 19.273], [3.798, 3.262, 15.712], [5.602, 9.316, 22.903], [9.113, 5.315, 21.318], [3.852, 0.111, 23.274], [9.099, 7.841, 21.516], [3.925, 2.739, 17.911], [5.936, 9.582, 13.41], [7.98, 0.131, 14.776], [7.348, 8.169, 23.331], [5.601, 2.594, 21.511], [7.353, 5.359, 23.273], [5.602, 4.066, 22.902], [2.187, 5.049, 19.187], [6.968, 1.651, 16.541], [10.855, 5.36, 23.278], [3.852, 5.361, 23.276], [3.853, 8.171, 23.329], [9.113, 0.063, 21.318], [2.104, 5.313, 21.319], [10.854, 0.109, 23.276], [10.88, 7.82, 18.037], [3.214, 8.173, 12.973], [9.102, 2.592, 21.516], [3.759, 6.528, 19.672], [10.936, 9.225, 19.499], [2.288, 1.775, 13.551], [2.101, 7.841, 21.518], [7.901, 3.149, 14.6], [3.753, 7.429, 17.619], [3.85, 6.731, 21.803], [7.349, 6.73, 21.804], [2.102, 9.316, 22.904], [5.692, 6.948, 17.907], [2.046, 3.586, 17.643], [3.901, 1.181, 19.651], [5.607, 0.067, 21.318], [10.854, 2.919, 23.325], [9.102, 9.315, 22.903], [7.35, 2.92, 23.327], [2.105, 2.592, 21.514], [2.104, 4.065, 22.903], [9.104, 10.311, 19.167], [3.854, 2.919, 23.328], [8.856, 3.612, 18.02], [5.398, 5.278, 19.165], [7.351, 1.482, 21.802], [10.841, 6.535, 19.696], [7.43, 9.089, 19.546], [9.105, 4.065, 22.903], [5.608, 10.33, 19.121], [7.323, 1.244, 19.558], [6.001, -0.143, 15.572], [10.853, 1.478, 21.802], [5.603, 5.316, 21.317], [3.783, 3.857, 19.656], [4.922, 1.216, 14.588], [5.905, 3.483, 18.304], [9.23, 6.541, 17.719], [2.209, 10.155, 15.069], [3.888, 2.542, 13.763], [7.419, 2.468, 18.159], [3.554, 6.696, 15.574], [10.896, 3.982, 19.405], [9.08, 2.032, 12.505], [4.851, 5.013, 10.402], [1.898, 6.483, 17.728], [6.484, 9.613, 17.402], [3.138, -0.065, 16.611], [2.843, 8.255, 14.628], [2.088, 1.117, 17.684], [3.106, 4.345, 13.326], [8.589, 1.64, 15.548], [7.151, 8.964, 12.278], [0.702, 3.552, 12.166], [9.267, 9.031, 17.619], [2.943, 4.909, 15.936], [1.016, 0.894, 14.496], [7.43, 7.782, 15.776], [10.356, 10.45, 13.498]]}, "run_times": ["melt and quench of 2 cells with the learned potential PET-MAD, 64 runs (168 atoms): 3,096 to 5,842 s each on 4 vCPUs (AMD EPYC, Intel Xeon).", "r²SCAN relaxation, 127 runs (168 atoms): 116 to 860 s each on 16 vCPUs (AMD EPYC, Intel Xeon).", "HSE06 single point, 4 runs (168 atoms): 423 to 811 s each on 16 vCPUs (AMD EPYC, Intel Xeon)."]}